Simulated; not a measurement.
{"formula": "Ca5SeS4", "space_group": "C2/m", "property": "point defect", "of": {"defect": "N on S's site", "site": ["S", "4i", 0.2004, 0, 0.298]}, "method": {"name": "HSE06 supercell at one k-point, with the atoms held where r²SCAN left them after a search in PBEsol, and corrected for its size", "program": "VASP 6.6.1, with our DFT code for the band gap and the permittivities, and pydefect 0.10.1 for the correction"}, "notes": ["The remaining notes are on the crystal's structure and ground state.", "The gap in r²SCAN is typically 20 to 30% too narrow, by our tests."], "caution": "Some of these results are doubtful; see the notes after them.", "structure": {"cell": {"a": 13.471, "b": 4.06, "c": 9.952, "beta": 119.5}, "sites": [["Ca", "2a", 0, 0, 0], ["Ca", "4i", 0.2022, 0, 0.805], ["Ca", "4i", 0.3968, 0, 0.6038], ["Se", "2c", 0, 0, 0.5], ["S", "4i", 0.2004, 0, 0.298], ["S", "4i", 0.4006, 0, 0.0993]], "relaxed_in": "r²SCAN", "starting_structure": "a calculated one from the Alexandria database"}, "values": {"host_band_gap_eV": 3.23, "stable_charges": [2, 0, -1], "transition_levels": [{"charges": "+2/0", "above_valence_band_eV": 0.65, "below_conduction_band_eV": 2.58}, {"charges": "0/-1", "above_valence_band_eV": 1.22, "below_conduction_band_eV": 2.01}]}, "ground_state": {"method": "r²SCAN", "program": "our DFT code", "energy_above_hull_meV_per_atom": 6, "magnetic_order": "none"}, "notes_on_the_results": {"notes": ["Charges from +3 to −1 were calculated, in a supercell of 50 atoms whose images lie 10.0 Å apart. There, at one mean-value k-point, away from Γ, VASP relaxed 22 defect structures with PBEsol, and then, with r²SCAN, the best at each charge that the defect held. A relaxation stops, often at its first step in the second functional, once it is predicted to gain under 4 meV more in the first or 8 meV in the second, and that gain is counted. One that runs out of steps may have up to 50 meV left. The size correction (after Kumagai and Oba) uses a static permittivity of 10.9 to 11.0 by axis. Of two sites it is on the one that is lowest at a charge of −1, by 0.01 eV in PBEsol. Its other charges were started only there, and on another site its levels may differ.", "VASP then ran HSE06 on four of the defect's structures and on the perfect cell, with the atoms held. Those are the states that were stable in r²SCAN or might become so, and the hybrid hasn't tested any other charge. The valence-band top is the perfect cell's highest level, moved by r²SCAN's step from its k-point to the true top, and the gap of 3.2 eV is HSE06's by our DFT code.", "As the Fermi level rises through the gap, the defect's charge goes from +2 to 0, then −1. (+2/0) lies 0.65 eV above the valence-band top and 2.58 eV below the conduction-band bottom. It takes more than one electron at once (negative U), and there the charge +1 lies 0.25 eV higher. (0/−1) lies 1.22 eV above the valence-band top and 2.01 eV below the conduction-band bottom.", "Counting from the valence-band top, the study from r²SCAN's energies, in the same gap, has (+2/0) at 0.50 eV; (0/−1) at 1.18 eV.", "At a charge of −1, it has 6 Ca at 2.53 to 2.59 Å, where S had 6 Ca at 2.84 to 2.89 Å. At a charge of 0, with one unpaired electron and 92% of the atoms' spin on one N, it has 6 Ca at 2.67 to 2.76 Å, where S had 6 Ca at 2.84 to 2.89 Å. At a charge of +2, with one unpaired electron and 78% of the atoms' spin on one N, it has 1 S at 1.69 Å and 2 Ca at 2.30 Å, where S had 6 Ca at 2.84 to 2.89 Å (of which 4 Ca are now 3.59 to 4.97 Å away), and lies 2.2 Å off the site.", "At a charge of +2 it has moved so far that it is really an interstitial beside a vacancy. Only the nearest neighbours are listed, so longer bonds may be left out.", "HSE06 often makes so wide a gap too narrow, by a few tenths of an eV or, in the widest, by over 2 eV, so levels may lie further from one edge or both than is given, and one just inside the true gap may be missed."], "on_the_method": {"known_error": "Only two deep acceptors' levels were checked, which were 0.06 and 0.13 eV deeper than measured."}}, "run_times": {"this_property": ["Our DFT code, r²SCAN single point (10 atoms, 48 k-points): 5 s on 4 vCPUs (AMD EPYC).", "Our DFT code, HSE06 single point with band energies (10 atoms, 54 k-points, bands at 2 k-points): 95 s on 16 vCPUs (AMD EPYC).", "Our DFT code, r²SCAN single point with band energies (10 atoms, 108 k-points, bands at 4 k-points): 15 s on 4 vCPUs (AMD EPYC).", "Our DFT code, r²SCAN DFPT Γ-point phonons, permittivity and Born charges with their ground state (10 atoms, 48 k-points, further k-points of its own for the field's response): 38 s on 16 vCPUs (AMD EPYC).", "pydefect, finite-size charge corrections, 27 runs: 2 to 4 s each on 4 vCPUs, summing to 65 s.", "Its runs, timed or not, include those on the perfect crystal, and the semilocal search for the defect's structures."]}}